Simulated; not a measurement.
{"formula": "WC", "space_group": "P-6m2", "property": "phonon spectrum", "method": {"name": "harmonic phonons by finite displacements in r²SCAN", "program": "The DFT code for the forces and phonopy 4.13 for the interpolation, with our own scripts for the force constants and sums", "known_error": "In our tests on crystals that r²SCAN makes metals without moments, the entropy at 298 K was typically 2% from the measured one and at worst 13% too low (13 crystals), the highest optical frequency at Γ, without any longitudinal shift, typically 4% and at worst 14% (14), and the zone's boundary wasn't tested."}, "notes": ["The force constants are from frozen waves at 12 distinct wavevectors, on a superlattice that is at least 11 Å across.", "The electrons are smeared by 0.15 eV, which weakens any anomaly that comes from the Fermi surface.", "The sums over the modes are given whether or not the crystal survives to each temperature, and leave out anharmonicity, thermal expansion and the electrons' part.", "The k-points can move a metal's low modes far: in our tests a denser mesh raised one by half in one metal, and made a large imaginary one real in another.", "An instability that the Fermi surface causes between the calculated wavevectors could be missed, as could a weak one to a uniform strain.", "The Debye temperature is that of a Debye spectrum with the same mean frequency, and can lie far from the usual one, which rests on the sound waves.", "The dispersion's lines are in the reciprocal axes of the conventional cell, and run from Γ up to the wave that doubles the primitive cell. A point with * is interpolated, which is least sure for the lowest branches, and can make a real mode imaginary.", "The values leave out spin–orbit coupling."], "values": {"has_imaginary_modes": false, "highest_frequency_cm-1": 756, "optical_frequencies_at_gamma_cm-1": [569, 620, 620], "frequencies_at_zone_boundary_cm-1": {"M": [171, 189, 267, 609, 635, 703], "A": [177, 177, 288, 536, 536, 756], "L": [212, 232, 249, 640, 669, 689]}, "dispersion_cm-1": {"(ζ, 0, 0)": {"ζ = 0": [0, 0, 0, 569, 620, 620], "ζ = 1/8*": [65, 73, 110, 578, 620, 638], "ζ = 1/4": [123, 134, 197, 602, 617, 672], "ζ = 3/8*": [159, 175, 250, 611, 625, 696], "ζ = 1/2": [171, 189, 267, 609, 635, 703]}, "(ζ, ζ, 0)": {"ζ = 0": [0, 0, 0, 569, 620, 620], "ζ = 1/6*": [149, 150, 210, 610, 621, 673], "ζ = 1/4": [188, 199, 244, 618, 633, 679], "ζ = 1/3*": [198, 222, 241, 615, 641, 674], "ζ = 1/2": [171, 189, 267, 609, 635, 703]}, "(0, 0, ζ)": {"ζ = 0": [0, 0, 0, 569, 620, 620], "ζ = 1/8*": [66, 66, 117, 607, 607, 617], "ζ = 1/4": [124, 124, 209, 577, 577, 701], "ζ = 3/8*": [163, 163, 268, 548, 548, 746], "ζ = 1/2": [177, 177, 288, 536, 536, 756]}}, "density_of_states": {"bin_width_cm-1": 40, "percent_of_modes": [0, 0, 2, 4, 14, 18, 11, 0, 0, 0, 0, 0, 0, 1, 4, 22, 13, 10, 1]}, "mean_frequency_cm-1": 425, "mean_frequency_by_element_cm-1": {"W": 211, "C": 638}, "debye_temperature_of_the_mean_frequency_K": 814, "widest_gap_cm-1": 248, "branch_groups": [{"branches": 3, "range_cm-1": [0, 288], "kinetic_energy_percent": {"W": 99}}, {"branches": 3, "range_cm-1": [536, 756], "kinetic_energy_percent": {"C": 99}}], "zero_point_energy_meV_per_atom": 79.0, "vibrational_free_energy_meV_per_atom": {"50 K": 79, "100 K": 78, "200 K": 71, "298 K": 58, "600 K": -15, "1000 K": -166}, "vibrational_entropy_J_per_K_mol_atoms": {"50 K": 0.5, "100 K": 3.1, "200 K": 9.8, "298 K": 15.9, "600 K": 30.0, "1000 K": 42.0}, "isochoric_heat_capacity_J_per_K_mol_atoms": {"50 K": 1.6, "100 K": 6.5, "200 K": 13.1, "298 K": 17.4, "600 K": 22.5, "1000 K": 24.0}, "isochoric_specific_heat_at_298_K_J_per_g_K": 0.177, "mean_on_site_force_constant_N_per_m": {"W": 526, "C": 291}, "rms_displacement_along_one_axis_at_298_K_Å": {"W": 0.035, "C": 0.053}, "rms_displacement_along_one_axis_at_0_K_Å": {"W": 0.022, "C": 0.048}, "rms_displacement_by_axis_at_298_K_Å": {"W": {"c": 0.033, "perpendicular to c": 0.036}, "C": {"c": 0.052, "perpendicular to c": 0.054}}}, "measured": ["Measured: Debye temperature 617 K (from elastic constants, per gram-atom basis, average or preferred value).", "Measured: Debye temperature 493 K (hexagonal, calorimetric, computed per mole of metal atoms, not per mole of all atoms, low-temperature specific heat).", "Measured: Debye temperature 453 K.", "Measured: heat capacity 36.09 J/(mol K) (298 K).", "Measured: heat capacity 35.35 J/(mol K) (298 K).", "Measured: standard entropy 7.74 cal/(mol K), or 16.2 J/(K·mol of atoms) (298 K).", "Measured: standard entropy 7.74 cal/(mol K) (298 K).", "Measured: standard entropy 34 J/(mol K) (α, single crystal)."], "structure": {"cell": {"a": 2.912, "c": 2.836}, "sites": [["W", "1a", 0, 0, 0], ["C", "1d", "1/3", "2/3", 0.5]], "relaxed_in": "r²SCAN", "starting_structure": "a measured one from the Crystallography Open Database"}, "ground_state": {"method": "r²SCAN", "program": "dft", "energy_above_hull_meV_per_atom": 0, "magnetic_order": "none"}, "notes_on_the_results": {"notes": ["The zone's boundary is listed only where a wave doubles the cell. The softest mode there has 98% of its kinetic energy on W, and moves the atoms mostly perpendicular to c. W moves furthest."]}, "run_times": {"this_property": ["r²SCAN single point (2 atoms, 24×24×24 k-mesh): 12 s on 4 vCPUs (Intel Xeon).", "r²SCAN single point, 28 runs: from 18 s (2 atoms, 24×24×24 k-mesh) to 63 s (8 atoms, 3,456 k-points) on 16 vCPUs, summing to 20 min.", "phonopy, phonon spectrum and thermal properties from given force constants (2 atoms): 2 s on 4 vCPUs (Intel Xeon).", "phonopy, phonon density of states from given force constants (2 atoms): 2 s on 4 vCPUs (Intel Xeon).", "phonopy, phonon dispersion from given force constants (2 atoms): 2 s on 4 vCPUs (Intel Xeon).", "Together these used 5.5 vCPU-hours."]}}